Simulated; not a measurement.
{"formula": "HfS2", "space_group": "P-3m1", "property": "point defect", "of": {"defect": "N on S's site"}, "method": {"name": "r²SCAN+rVV10 supercell at one k-point, searched from several starting structures in PBEsol, relaxed in VASP, given its energies by single points in our DFT code, corrected for its size, and set against HSE06's band edges, with VASP's changes of energy in a larger supercell of 108 atoms", "program": "VASP 6.6.1 for the supercells' structures, with our DFT code for their energies, our DFT code for the band edges and the permittivity, and pydefect 0.10.1 for the correction", "known_error": "Twenty-four acceptors' levels were 0.26 eV from measured ones on average, and mostly too deep; formation energies were 0.5 eV off for Schottky and Frenkel pairs, nearly all in halides, and a like calculation of neutral oxygen vacancies was 0.8 eV off; those tests had no larger supercell, with which 21 acceptors' error fell from 0.22 to 0.16 eV. All those tests but the oxygen vacancies' had VASP's energies for the supercells, and not our DFT code's. The cells weren't relaxed again in our DFT code, which would usually change the energies only slightly."}, "notes": ["Charges from +1 to −1 were calculated, in a supercell of 54 atoms whose images lie 10.9 Å apart. There, at one mean-value k-point, away from Γ, VASP relaxed ten defect structures with PBEsol, and then, with r²SCAN+rVV10, the best at each charge that the defect held. A relaxation stops, often at its first step in the second functional, once it is predicted to gain under 4 meV more in the first or 8 meV in the second, and that gain is counted. One that runs out of steps may have up to 50 meV left. The size correction (after Kumagai and Oba) uses a static permittivity of 5 to 36 by axis.", "N₂ is taken as no richer than at 1000 K and 1 bar, and all else is at 0 K.", "Only the nearest neighbours are listed, so longer bonds may be left out.", "The remaining notes are on the crystal's structure and ground state.", "The gap in r²SCAN+rVV10 is typically 20 to 30% too narrow, by our tests."], "caution": "The crystal's structure or ground state is in some doubt; see the notes after the results.", "structure": {"cell": {"a": 3.63, "c": 5.88}, "sites": [["Hf", "1a", 0, 0, 0], ["S", "2d", "1/3", "2/3", 0.2445]], "relaxed_in": "r²SCAN+rVV10", "starting_structure": "a calculated one from the Materials Project"}, "values": {"host_band_gap_eV": 1.86, "stable_charges": [0, -1], "transition_levels": [{"charges": "0/-1", "above_valence_band_eV": 0.03, "below_conduction_band_eV": 1.83, "kind": "shallow acceptor"}], "formation_energy_with_fermi_level_at_valence_band_top_eV": {"+1": 2.5, "0": 2.05, "-1": 2.08}, "formation_energy_with_fermi_level_in_mid_gap_eV": 1.15, "growth_for_these_energies": {"favours_the_defect": "most", "chemical_potentials_from_elements_at_0_K_eV": {"N": -1.03, "S": -0.88}, "in_equilibrium_with": ["N₂ gas at 1000 K and 1 bar", "solid Hf₂N₂S (structure by analogy)"]}}, "ground_state": {"method": "r²SCAN+rVV10", "program": "our DFT code", "energy_above_hull_meV_per_atom": 0, "magnetic_order": "none"}, "notes_on_the_results": {"notes": ["Aligned by the mean electrostatic potential, HSE06's valence-band top lies 0.30 eV below r²SCAN+rVV10's, and its conduction-band bottom 0.20 eV above r²SCAN+rVV10's, whose gap is 1.35 eV with the supercell's settings. These values leave out spin–orbit coupling, which hardly changes the ground state's gap. Unless it is said below, a deep level stays put while those edges move, so its depth changes by that edge's shift.", "The formation energies and levels are from single points in our DFT code with r²SCAN+rVV10, at the same k-point, on the structures that VASP relaxed: the perfect cell's and the defect's at charges of +1 and −1. The elements' energies are our DFT code's too, as the chemical potentials are. The structures, the spins, the orbitals that decide which states count, the band masses and the changes in the larger supercell are VASP's. So are r²SCAN's own gap and band edges above.", "With r²SCAN+rVV10, VASP also relaxed the states that are stable or nearly so in a larger supercell, of 108 atoms whose images lie 13.9 Å apart, and corrected them likewise. That changed their energies by −0.08 eV at −1. The results include those changes, while the structures and any other state's energy are the first cell's. Counting from the valence-band top, the first cell alone gave (0/−1) shallow, about 0.03 eV from the valence-band top by a hydrogen-like model.", "The level (0/−1) is shallow: no deeper state of its hole was found by a search that began in PBEsol, and a hydrogen-like model with a calculated band mass of 0.79 free-electron masses binds it by roughly 0.03 eV. No positive state was found to be stable in the gap (though the crossing (+1/−1) lies only 0.21 eV inside the valence band).", "At a charge of −1, it has 3 Hf at 2.04 Å, where S had 3 Hf at 2.54 Å, and lies 0.7 Å off the site.", "At a charge of +1 it or the atoms near it can rearrange, but the best such structure that was found misses being stable by 0.44 eV where it comes nearest: it has 1 S at 1.85 Å and 3 Hf at 2.09 to 2.46 Å, where S had 3 Hf at 2.54 Å, and lies 1.4 Å off the site.", "The remaining notes are on the crystal's structure and ground state.", "Only estimates put some other structures of this formula higher, so one may still be lower. They rest on stored DFT results in our DFT code's r²SCAN, shifted by a fit to the scale of our DFT code's r²SCAN+rVV10. Only the shift depends on structures that a learned potential relaxed."]}, "run_times": {"this_property": ["Our DFT code, r²SCAN single point, 2 runs (3 atoms): 3 s (196 k-points) and 5 s (700 k-points) on 4 vCPUs (AMD EPYC).", "Our DFT code, r²SCAN single point with band energies, 3 runs (3 atoms): from 4 s (320 k-points, bands at 4 k-points) to 6 s (196 k-points, bands at 119 k-points) on 4 vCPUs (AMD EPYC), summing to 15 s.", "Our DFT code, HSE06 single point with band energies (3 atoms, 288 k-points, bands at 4 k-points): 27 s on 16 vCPUs (AMD EPYC).", "Our DFT code, r²SCAN DFPT Γ-point phonons, permittivity and Born charges with their ground state (3 atoms, 288 k-points, 288-point k-mesh for the density and further k-points of its own for the field's response): 22 s on 4 vCPUs (AMD EPYC).", "pydefect, finite-size charge corrections, 15 runs: 2 to 3 s each on 4 vCPUs (AMD EPYC), summing to 42 s.", "Our DFT code, r²SCAN+rVV10 single point, 3 runs (54 atoms, 1 k-point): from 51 s to 72 s (charged cell) on 4 vCPUs (Intel Xeon), summing to 3.2 min.", "Our DFT code, r²SCAN+rVV10 single point with band energies (3 atoms, 320 k-points, bands at 4 k-points): 9 s on 4 vCPUs (Intel Xeon).", "Its runs, timed or not, include those on the perfect crystal, and any on an element, but not those behind its hull of competing phases."]}}